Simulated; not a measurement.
{"formula": "Ag2CdGeSe4", "space_group": "I-42m", "property": "second-order optical susceptibility", "method": {"name": "r²SCAN perturbation theory to third order, for the electrons at low frequency with the ions held, on the structure from r²SCAN+rVV10", "program": "The DFT code, with our own scripts for the figures over directions", "known_error": "The error of these figures isn't known, since our tests against measurement counted no such run."}, "notes": ["The response has local fields but no excitons, and keeps r²SCAN's own gap, which is about 0.3 eV on its k-mesh, though a mesh can miss the band edges.", "A direction in square brackets is a lattice vector's.", "The remaining notes are on the crystal's structure and ground state.", "r²SCAN+rVV10 puts Cu's and Ag's filled d levels too high, so such a compound's gap is typically 0.6 to 1.1 eV too narrow, and can close."], "caution": "Some of these results are doubtful; see the notes after them.", "values": {"powder_d_pm_per_V": null, "largest_d_with_pump_and_harmonic_polarised_alike_pm_per_V": null}, "structure": {"cell": {"a": 5.856, "c": 12.126}, "sites": [["Ag", "4d", 0, 0.5, 0.25], ["Cd", "2a", 0, 0, 0], ["Ge", "2b", 0, 0, 0.5], ["Se", "8i", 0.2286, 0.2286, 0.3812]], "relaxed_in": "r²SCAN+rVV10", "starting_structure": "a calculated one, made by putting other elements into a structure from the Materials Project or the Crystallography Open Database and relaxing it with the learned potential PET-OMat"}, "ground_state": {"method": "r²SCAN+rVV10", "program": "dft", "energy_above_hull_meV_per_atom": 21, "magnetic_order": "none"}, "notes_on_the_results": {"notes": ["This run failed a check, so its figures are only in these notes, as calculated, and aren't given as values. In r²SCAN+rVV10 the gap is only 0.28 eV, under our limit of 0.3 eV, below which a response of third order may be far off. In r²SCAN+rVV10 the least direct gap is only 0.28 eV, under our limit of 0.7 eV, below which a response of third order depends strongly on the gap, and may not be converged.", "d = χ⁽²⁾/2 in pm/V, with x, y and z along a, b and c: d₁₄ = −58.0, and symmetry gives the rest.", "Kurtz and Perry's root mean square over orientations, as for a powder, is 49.0 pm/V. With the pump and its harmonic polarised alike, d reaches 66.9 pm/V, along [221].", "The electrons' refractive index at low frequency is 3.024 for light polarised across c and 3.013 along it. Miller's ratio, the powder's d over the cube of the mean susceptibility of 8.12, is 0.091 pm/V. The run bounds its own numerical error at 0.08 pm/V in an entry of d."]}, "run_times": {"this_property": ["r²SCAN DFPT Raman tensors and χ⁽²⁾ with their ground state (8 atoms, 4×4×4 k-mesh, 8×8×8 k-mesh for the density and further k-points of its own for the field's response): 17 min on 16 vCPUs (AMD EPYC)."]}}